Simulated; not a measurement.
{"formula": "MnPtAu2", "space_group": "I4/mmm", "property": "magnetocrystalline anisotropy and orbital moments", "method": {"name": "r²SCAN with spin–orbit coupling, in the projected form, by second variation, summed by tetrahedra", "program": "dft", "known_error": "On 20 ferromagnetic metals in our tests, given their measured structures and orders, it had the measured easy direction for 16 and the anisotropy constant within a factor of two for 10, but another order can reverse its sign. r²SCAN has no unique form for spins that can tilt. On 60 random magnets with small cells, in the DFT code but with smearing, older PAW data and coarser k-meshes, the spin–orbit part in its multicollinear form, which we trust less, differed from the projected form's by a median of 21%, and had the other sign for 6. In the projected form, second variation came within 10% of self-consistent runs for 56 of the 58 of those that had both."}, "notes": ["With so heavy an element, second variation can be a third off a self-consistent result.", "The anisotropy is for 0 K, and includes the dipolar energy. We haven't tested the orbital moments against measurements.", "An element's sites are numbered as they come in the structure.", "The remaining notes are on the crystal's structure and ground state.", "r²SCAN can give a metal moments that are too large, or that the real one lacks, and can choose the wrong order."], "values": {"anisotropy_constant_MJ_per_m3": -0.62, "anisotropy_energy_meV_per_magnetic_atom": -0.25, "easy_plane_at_right_angles_to": "c", "direction_is_clear_of_the_k_point_error": true, "orbital_moments_μB": {"spins along c": {"Mn": 0.02, "Pt": 0.039, "Au2": 0.016}, "spins along a": {"Mn": 0.02, "Pt": 0.026, "Au2": 0.011}}}, "structure": {"cell": {"a": 4.035, "c": 16.072}, "sites": [["Mn", "4e", 0, 0, 0.1375], ["Pt", "4d", 0, 0.5, 0.25], ["Au", "4c", 0, 0.5, 0], ["Au", "4e", 0, 0, 0.3743]], "relaxed_in": "r²SCAN", "starting_structure": "a calculated one from the Alexandria database"}, "ground_state": {"method": "r²SCAN", "program": "dft", "energy_above_hull_meV_per_atom": 49, "magnetic_order": "antiferromagnetic"}, "notes_on_the_results": {"notes": ["In the calculated order, spins are parallel out to 4.03 Å, and opposed in all of the Mn–Mn pairs at 4.42 Å and in none at 4.61 Å. The real crystal's pattern can be another.", "Spin–orbit coupling is added to the collinear state by second variation. In r²SCAN the spin moments within atomic spheres are Mn ±4.20, Pt ±0.21, Au2 ±0.05 μB.", "The spins lie in the plane at right angles to c. Along c they cost 0.254 meV per magnetic atom more, so K = −0.62 MJ/m³, to within about 0.08 from the k-points and how they are summed.", "In meV per magnetic atom, the energy along a less that along c is made of −0.156 from spin–orbit coupling in second variation with smearing, +0.023 from removing the smearing and −0.121 from the dipolar fields between the atoms (without a sample's shape). Half the change in each element's spin–orbit energy is Mn −0.094, Pt +0.035, Au −0.226. That splits what two elements cause together equally between them, and would add up to the first part if second order were exact. Here the shares add up to −0.285, which is far from it, so they are at best a rough guide to which element causes the anisotropy.", "Orbital moments are means over a site's atoms, projected on orthogonalised (Löwdin) atomic orbitals, in second variation, and positive where parallel to the atom's spin.", "The dipolar part is summed over the spin density of the run without spin–orbit coupling. It leaves out each atom's field on itself, taking an atom to be all the points that lie nearest to it.", "In its projected form, r²SCAN sees the spin density only along the direction that is being tested, so a tilt of the spins away from that direction has no exchange field.", "By the DFT code's own check, second variation's spin–orbit part may be off even in sign, through terms of higher order in the coupling or too coarse a k-mesh.", "The finest k-mesh has 6,561 points. The directions' energies are summed on it by tetrahedra, which have no smearing but converge more slowly with the k-mesh. The density, the spin and orbital moments and the elements' shares have a Gaussian smearing of 0.1 eV. The PAW data and the cutoff, of 627 eV, are the defaults of the DFT code."]}, "run_times": {"this_property": ["r²SCAN single point (16 atoms, 243 k-points, spin-polarised): 26 s on 8 vCPUs (Intel Xeon).", "NumPy and SciPy, dipolar sum over the spin density: 8 s on 8 vCPUs (Intel Xeon).", "r²SCAN single point with force-theorem magnetic anisotropy, continued from the converged state, 2 runs (16 atoms, 243 k-points, spin-polarised): 6.4 min (1,944-point k-mesh for the non-self-consistent bands) and 13 min (6,561-point k-mesh for the non-self-consistent bands) on 8 vCPUs (Intel Xeon).", "Together these used 2.6 vCPU-hours."]}}